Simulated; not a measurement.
{"formula": "Ba2Zn4AlSi3", "space_group": "P-4m2", "property": "relaxed structure and formation energy", "method": {"name": "r²SCAN", "program": "dft", "known_error": "On alloys and other crystals with few anions or none in our tests, it missed measured formation enthalpies by 0.05 eV per atom and volumes by 1.5% on average. Its competing phases and elements may have used any of our builds. Put on one zero, their energies agreed within 0.13 meV per atom in nine of ten, but about one magnetic run in fifty ended in another state."}, "notes": ["A learned potential took the relaxation's first steps, and DFT finished it. No distortion of lower symmetry was looked for, except any that an order of spins or orbitals brings, so the crystal may be unstable against one.", "The hull is built from a list of measured and predicted phases of these elements, in the same method. Most of those were relaxed by a learned potential and then loosely by DFT, which in a few left the potential's cell as it was.", "The states at the Fermi level are averaged over about 0.1 eV.", "A label such as Zn1 counts that element's sites, in the structure's order.", "The formation energy is relative to bcc Ba, hcp Zn, fcc Al and diamond Si.", "Our list of phases has no other structure of this formula, so none was compared."], "values": {"formation_energy_eV_per_atom": -0.316, "energy_above_hull_meV_per_atom": 43, "cohesive_energy_eV_per_atom": 3.07, "band_gap_eV": 0.0, "states_at_fermi_level_per_eV_per_atom": 0.23, "unenhanced_sommerfeld_coefficient_mJ_per_K2_per_mol_of_atoms": 0.55, "density_g_per_cm3": 5.17, "volume_Å3_per_atom": 20.81, "magnetic_order": "none", "dimensions_of_bonding": 3, "is_polar": false, "nearest_neighbours_Å": {"Zn–Si": 2.57, "Zn–Al": 2.63, "Ba–Si": 3.34}, "neighbours": {"Ba": "6 Si (4 at 3.34 and 2 at 3.55 Å), 8 Zn (4 at 3.38 and 4 at 3.41 Å) and 2 Al at 3.55 Å [1 more Si at 3.97 Å]", "Zn1 and Zn2": "4 Si at 2.59 Å, 4 Zn at 3.11 Å and 4 Ba at 3.41 Å", "Zn3": "3 Si (1 at 2.57 and 2 at 2.63 Å), 2 Al at 2.63 Å and 4 Ba at 3.38 Å", "Al": "4 Zn at 2.63 Å, 4 Si at 3.11 Å and 4 Ba at 3.55 Å [distorted cuboctahedron]", "Si1": "4 Zn at 2.63 Å, 4 Al at 3.11 Å and 4 Ba at 3.55 Å [distorted cuboctahedron]", "Si2": "5 Zn (1 at 2.57 and 4 at 2.59 Å) and 4 Ba at 3.34 Å [1 more Ba at 3.97 Å]"}, "lowest_mixture_of_other_formulas": [{"formula": "BaZn13", "space_group": "Fm-3c", "share_of_atoms": 0.329, "formation_energy_eV_per_atom": -0.216, "structure_is_from": "the Materials Project"}, {"formula": "Ba2ZnSi3", "space_group": "Fmmm", "share_of_atoms": 0.318, "formation_energy_eV_per_atom": -0.501, "structure_is_from": "Alexandria"}, {"formula": "BaAl2Si2", "space_group": "Pnma", "share_of_atoms": 0.25, "formation_energy_eV_per_atom": -0.369, "structure_is_from": "the Materials Project"}, {"formula": "BaZn2Si2", "space_group": "I4/mmm", "share_of_atoms": 0.103, "formation_energy_eV_per_atom": -0.352, "structure_is_from": "the Materials Project"}], "energy_above_that_mixture_meV_per_atom": 43}, "structure": {"cell": {"a": 4.395, "c": 10.774}, "sites": [["Ba", "2g", 0, 0.5, 0.2417], ["Zn", "1a", 0, 0, 0], ["Zn", "1b", 0.5, 0.5, 0], ["Zn", "2g", 0, 0.5, 0.6348], ["Al", "1c", 0.5, 0.5, 0.5], ["Si", "1d", 0, 0, 0.5], ["Si", "2g", 0, 0.5, 0.8731]], "relaxed_in": "r²SCAN", "before_relaxation": {"source": "a calculated one from the Alexandria database", "space_group": "P-4m2", "cell": {"a": 4.418, "c": 10.874}, "sites": [["Ba", "2g", 0, 0.5, 0.2427], ["Zn", "1a", 0, 0, 0], ["Zn", "1b", 0.5, 0.5, 0], ["Zn", "2g", 0, 0.5, 0.6343], ["Al", "1c", 0.5, 0.5, 0.5], ["Si", "1d", 0, 0, 0.5], ["Si", "2g", 0, 0.5, 0.8724]]}}, "notes_on_the_results": {"notes": ["No lower state came from starting with parallel spins."]}, "run_times": {"relaxation_and_ground_state": ["The learned potential PET-MAD, first guess at the structure, which DFT may not use (10 atoms): 14 s on 4 vCPUs (AMD EPYC).", "r²SCAN single point, 5 runs (10 atoms): from 10 s (144 k-points, light settings) to 16 s (432 k-points) on 4 vCPUs (AMD EPYC), summing to 70 s.", "r²SCAN relaxation (10 atoms, 196 k-points, 5 steps): 11 s on 16 vCPUs (AMD EPYC).", "r²SCAN single point with band energies (10 atoms, 256 k-points, bands at 121 k-points): 14 s on 16 vCPUs (AMD EPYC).", "Together these used 12 vCPU-minutes."]}}